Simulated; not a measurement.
{"series": "The residual resistivity of Al (fcc) with Sb on sites of Al", "what_changes": "their number", "about": "These values are gathered from the members' own records, and the series may have further members that aren't given here. A pair of members is compared in the methods that have both. The methods disagree on it if two put it in opposite orders, each by more than any stated margin, and it's otherwise too close to tell if one is within that margin. Signs are counted likewise. A percentage is null where the mean size is within the margin. Agreement between methods doesn't show that they're right.", "quantities": [{"quantity": "the residual resistivity, in µΩ·cm", "methods_and_checks": ["The Kubo–Greenwood formula on plane-wave DFT in VASP, with our own extrapolation from an added scattering rate η to none, in three random supercells of about 200 sites, with their atoms at rest after relaxations by a learned potential and then PBEsol. The cells' scatter leaves a value unsure by several per cent or more, in all the methods alike, so close members' order is unsure. We didn't calculate whether a crystal would hold so much disorder. We compared about 680 of our results with about 3 defects for each 100 sites, in PBEsol, with the dilute limit by another method and program, which they needn't match exactly. In hosts with ample carriers, about 530 defects with no spin gave a median of 0.99 times that limit, with four fifths between 0.78 and 1.22 times, and all between 0.3 and 2.5. Another 70 weak scatterers, whose limit is under 5 µΩ·cm, gave 0.8 to 2.3 times, and 34 that were run with spin 0.2 to 1.9. In semimetals and other hosts with few carriers, 46 gave 0.1 to 3.3 times. That leaves out the cases that we call unresolved and ten whose guests lay in another place, and no larger amount was compared. The functionals share these errors, so their spread is no bound on them. This method narrowly passed its lab check on crystals. r²SCAN (or PBEsol, for three with moments) was off by a factor of 1.32 on average, where our limit for passing is 1.35, against the measured residual resistivities of 21 crystals with 2 to 26% of vacancies or solutes. It gave 0.6 to 1.3 times the measured value, but 3.5 times for one nitride whose perfect crystal is unstable. It put in the right order all ten pairs that differ only in amount, and whose measured values differ by over 20%. None had interstitials or exchanged atoms, and none was of NiAl, TiN, Ru, Mo, Rh or Ir."], "members": [{"member": "2.9 for each 100 of all its sites", "r²SCAN": 2.8, "PBEsol": 2.6, "LDA": 2.6}, {"member": "12.0 for each 100 of all its sites", "note": "A cell changed its shape by 4%, which a film's surroundings might not allow.", "r²SCAN": 11.3, "PBEsol": 10.2, "LDA": 10.2}], "agreement": {"margin": 2.0, "all methods": {"on_each_member's_sign": {"agree": 2, "disagree": 0}, "on_each_pair's_order": {"agree": 1, "disagree": 0}}, "PBEsol against r²SCAN": {"on_each_member's_sign": {"agree": 2, "disagree": 0}, "on_each_pair's_order": {"agree": 1, "disagree": 0}, "mean_difference": -0.65, "mean_absolute_difference_as_percent_of_the_mean_size": 9.2, "mean_absolute_difference_in_changes_between_members_as_percent_of_their_mean_size": 10.6}, "LDA against r²SCAN": {"on_each_member's_sign": {"agree": 2, "disagree": 0}, "on_each_pair's_order": {"agree": 1, "disagree": 0}, "mean_difference": -0.65, "mean_absolute_difference_as_percent_of_the_mean_size": 9.2, "mean_absolute_difference_in_changes_between_members_as_percent_of_their_mean_size": 10.6}}}]}